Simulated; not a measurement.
{"formula": "Sr5CaBi4", "space_group": "C2/m", "property": "band gap", "method": {"name": "HSE06, without phonons or spin–orbit coupling, but for the values that name the coupling", "program": "dft", "known_error": "In our tests HSE06 closed several narrow gaps, of up to 0.3 eV, and an optical one of 0.75 eV. A zero can also be false where the real crystal has a lower symmetry."}, "notes": ["The change that spin–orbit coupling makes to the gap is from HSE06 made self-consistent with it.", "A gap that the coupling opens usually lies between inverted bands.", "The remaining notes are on the crystal's structure and ground state.", "The ground state's two gaps alone don't show whether spin–orbit coupling has inverted the bands."], "caution": "The crystal's structure or ground state is in some doubt; see the notes after the results.", "values": {"band_gap_eV": 0.0, "band_gap_with_spin_orbit_eV": 0.1}, "structure": {"cell": {"a": 17.877, "b": 5.36, "c": 8.289, "beta": 91.76}, "sites": [["Sr", "2a", 0, 0, 0], ["Sr", "4i", 0.3382, 0, 0.9928], ["Sr", "4i", 0.3425, 0, 0.516], ["Ca", "2c", 0, 0, 0.5], ["Bi", "4i", 0.1885, 0, 0.2481], ["Bi", "4i", 0.4813, 0, 0.2562]], "relaxed_in": "r²SCAN+rVV10", "starting_structure": "a calculated one from the Alexandria database"}, "ground_state": {"method": "r²SCAN+rVV10", "program": "dft", "energy_above_hull_meV_per_atom": 89, "band_gap_eV": 0.0, "band_gap_with_spin_orbit_eV": 0.08, "magnetic_order": "none"}, "notes_on_the_results": {"notes": ["The bands touch, cross or nearly do, so any gap is under 0.05 eV.", "The band edges aren't followed once the gap has closed, so how far the bands overlap or have crossed is unknown.", "The remaining notes are on the crystal's structure and ground state.", "The ground state's bands, in r²SCAN+rVV10, touch or overlap only slightly, and that functional can close a real gap."]}, "run_times": {"this_property": ["HSE06 single point with band energies (10 atoms, 50 k-points, bands at 7 k-points): 26 s on 32 vCPUs (AMD EPYC).", "HSE06+SOC single point with band energies, 3 runs (10 atoms, 50 k-points): from 2.6 min (bands at 2 k-points) to 4.4 min (bands at 14 k-points) on 32 vCPUs (AMD EPYC), summing to 11 min.", "Together these used 6.1 vCPU-hours."]}}